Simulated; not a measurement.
{"formula": "Hf2FeCo2", "space_group": "Immm", "property": "relaxed structure and formation energy", "method": {"name": "r²SCAN", "program": "dft", "known_error": "On magnetic metals in our tests, it missed measured formation enthalpies by 0.08 eV per atom and volumes by 2% on average. Its competing phases and elements may have used any of our builds. Put on one zero, their energies agreed within 0.13 meV per atom in nine of ten, but about one magnetic run in fifty ended in another state."}, "notes": ["A learned potential took the relaxation's first steps, and DFT finished it. No distortion of lower symmetry was looked for, except any that an order of spins or orbitals brings, so the crystal may be unstable against one.", "The values with spin–orbit coupling rest on a further run, with no atom moved and the spins started along c. All the others leave it out.", "The hull is built from a list of measured and predicted phases of these elements, in the same method. Most of those were relaxed by a learned potential and then loosely by DFT, which in a few left the potential's cell as it was.", "In our tests the cohesive energies of 22 transition metals missed by 0.4 eV per atom on average, and a compound carries its elements' errors in proportion.", "The states at the Fermi level are averaged over about 0.1 eV.", "The formation energy is relative to hcp Hf, ferromagnetic bcc Fe and ferromagnetic fcc Co (lower in r²SCAN than its usual form).", "Our list of phases has no other structure of this formula, so none was compared.", "r²SCAN puts the magnetic metals Cr, Fe and Co too low in energy beside many of their compounds, so one that has been made can seem unstable, most of all where that element is among its competing phases. In our tests, the formation energies of CoSb, Co₂P, Zr₂Co, HfCo₂, FeGe, FeSi and Cr₃Si lay about 0.1 to 0.2 eV per atom above measured ones, but those of Pt's alloys with Cr or Fe (CrPt₃, FePt, FePt₃ and Fe₃Pt) lay about as far below.", "r²SCAN can give a metal moments that are too large, or that the real one lacks, and can choose the wrong order."], "caution": "Some of these results are doubtful; see the notes after them.", "values": {"formation_energy_eV_per_atom": -0.229, "energy_above_hull_meV_per_atom": 126, "cohesive_energy_eV_per_atom": 5.6, "band_gap_eV": 0.0, "states_at_fermi_level_per_eV_per_atom": 0.78, "unenhanced_sommerfeld_coefficient_mJ_per_K2_per_mol_of_atoms": 1.84, "density_g_per_cm3": 11.63, "volume_Å3_per_atom": 15.15, "magnetic_order": "antiferromagnetic", "kind_of_order_is_decided_in_this_method": true, "net_moment_μB_per_formula_unit": 0.0, "formation_energy_with_spin_orbit_eV_per_atom": -0.235, "band_gap_with_spin_orbit_eV": 0.0, "states_at_fermi_level_with_spin_orbit_per_eV_per_atom": 0.79, "dimensions_of_bonding": 3, "is_polar": false, "nearest_neighbours_Å": {"Fe–Co": 2.35, "Hf–Co": 2.65}, "neighbours": {"Hf": "6 Co (2 at 2.65 and 4 at 2.76 Å), 4 Fe (2 at 2.98 and 2 at 3.01 Å) and 5 Hf (1 at 3.12 and 4 at 3.29 Å)", "Fe": "4 Co at 2.35 Å and 8 Hf (4 at 2.98 and 4 at 3.01 Å) [icosahedron]", "Co": "2 Fe at 2.35 Å, 2 Co at 2.43 and 2.71 Å and 6 Hf (2 at 2.65 and 4 at 2.76 Å)"}, "shortest_distances_of_other_pairs_Å": {"Fe–Fe": 3.84}, "lowest_mixture_of_other_formulas": [{"formula": "HfCo", "space_group": "Pm-3m", "share_of_atoms": 0.667, "formation_energy_eV_per_atom": -0.412, "structure_is_from": "the Materials Project"}, {"formula": "HfFe2", "space_group": "Fd-3m", "share_of_atoms": 0.2, "formation_energy_eV_per_atom": -0.256, "structure_is_from": "the Materials Project"}, {"formula": "FeCo", "space_group": "Pm-3m", "share_of_atoms": 0.133, "formation_energy_eV_per_atom": -0.219, "structure_is_from": "the Materials Project"}], "energy_above_that_mixture_meV_per_atom": 126}, "structure": {"cell": {"a": 3.842, "b": 5.14, "c": 7.673}, "sites": [["Hf", "4i", 0, 0, 0.2966], ["Fe", "2b", 0, 0.5, 0.5], ["Co", "4g", 0, 0.2635, 0]], "relaxed_in": "r²SCAN", "before_relaxation": {"source": "a calculated one from the Alexandria database", "space_group": "Immm", "cell": {"a": 3.782, "b": 5.129, "c": 7.813}, "sites": [["Hf", "4i", 0, 0, 0.2976], ["Fe", "2b", 0, 0.5, 0.5], ["Co", "4g", 0, 0.2664, 0]]}}, "notes_on_the_results": {"notes": ["Against the structure on which the magnetic orders were first compared, the lowest one's relaxation strains the crystal by up to 2.8%."]}, "run_times": {"relaxation_and_ground_state": ["The learned potential PET-OMat, first guess at the structure, which DFT may not use (5 atoms): 7 s on 4 vCPUs (AMD EPYC).", "r²SCAN single point, 9 runs: from 8 s (5 atoms, 144 k-points, spin-polarised) to 36 s (5 atoms, 1,200 k-points, spin-polarised) on 4 vCPUs, summing to 2.9 min.", "r²SCAN single point, 8 runs (10 atoms, spin-polarised): from 12 s (288 k-points, light settings) to 50 s (960 k-points) on 16 vCPUs, summing to 3.1 min.", "r²SCAN relaxation, 3 runs (spin-polarised): from 15 s (5 atoms, 576 k-points, 6 steps) to 34 s (10 atoms, 240 k-points, 7 steps) on 16 vCPUs (AMD EPYC), summing to 72 s.", "r²SCAN single point with band energies (10 atoms, 960 k-points, bands at 250 k-points, spin-polarised): 1.8 min on 16 vCPUs (Intel Xeon).", "r²SCAN single point with density of states (10 atoms, 128 k-points, 1,024-point k-mesh for the density of states, spin-polarised): 17 s on 16 vCPUs (AMD EPYC).", "r²SCAN+SOC single point with density of states (10 atoms, 128 k-points, 1,024-point k-mesh for the density of states): 61 s on 16 vCPUs (AMD EPYC).", "Together these used 2.2 vCPU-hours."]}}